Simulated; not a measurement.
{"material": "P4₂/nmc HfO₂(100) on P4₂/n Ag₄SiO₄(111)", "family": "junctions of semiconductors and insulators", "design": {"substrate": "Ag4SiO4", "film": "HfO2 P4_2/nmc", "fit": 1}, "method": "One abrupt interface between two stoichiometric slabs in vacuum, at 0 K, with the film strained to the substrate. Indices are on the axes of each space group's standard setting. Each crystal was relaxed beforehand in r²SCAN+rVV10 in VASP. The learned potential PET-MAD ranked its faces and endings, and with D3 chose the arrangement, and but for magnetic metals and some other magnets set the film's thinning and inner displacements and each slab's far face, which DFT holds as they are. r²SCAN+rVV10 in our DFT code (PAW, 480 eV, dipole correction) relaxed up to 6 Å on each side of the interface, and the same atoms of each slab alone, for up to three pairs of endings. The values are those of the pair with the highest work of separation less the cost of its two cuts, which is the potential's less what the bare slabs gain in DFT. Band edges are those of the unstrained bulk crystals in HSE06, plus any spin–orbit shift from r²SCAN in VASP, lined up by the atoms' potentials in each slab's middle, and followed to the interface along any field there.", "check_against_measurements": {"summary": "The valence offsets were compared with published measurements on 103 pairs, whatever face was measured, and the conduction offsets on 40, many of them derived from measured gaps. They were 0.91 and 0.93 eV off (root mean square). Half of the valence offsets were within 0.38 eV, but 19 missed by over 1 eV, and the worst by 3.9 eV. Sorted afterwards, those with a face that is said to be made neutral by a partly filled plane, or with a warning of a field, did no better than predicting no change, and those with a gap of over 6 eV were about 1.2 eV off. The work and the dipole are unchecked. About a fifth of the library was added after this comparison: most of its magnets, ordered alloys and semimetals, every crystal of over 24 atoms, and those with Pr, Nd or a noble gas.", "properties": {"valence offset": {"bar": "missed, with a mean error in a change of 0.92 eV, against a bar of 0.35 and 1.76 for predicting no change", "least_change_taken_as_resolved": "0.95 eV"}, "conduction offset": {"bar": "missed, with a mean error in a change of 0.70 eV, against a bar of 0.35 and 1.42 for predicting no change", "least_change_taken_as_resolved": "0.95 eV"}}}, "warnings": ["Nothing tests how far the two crystals would react in time, or whether this interface could be grown. Other faces, endings or oxygen contents can give very different values."], "caution": "Some of these results are doubtful; see the notes after them.", "substrate": {"formula": "Ag4SiO4", "space_group": "P4_2/n", "lattice_lengths_A": [7.396, 7.396, 4.676], "face": "(111)", "cells_in_the_ending": 1, "outer_planes_before_relaxing": "O, AgO at 0.6 Å, AgSiO at 1.0 Å, AgO at 1.4 Å", "on_the_relaxed_bare_face": "each element's outermost atom lies at a depth of 0.0 Å for O, 0.4 Å for Ag and 0.9 Å for Si", "hse06_gap_eV": 1.8, "r2scan_rvv10_gap_without_spin_orbit_coupling_eV": 0.93, "spin_orbit_coupling_included": true, "bare_ionisation_energy_eV": 6.45, "bare_electron_affinity_eV": 4.66}, "film": {"formula": "HfO2", "space_group": "P4_2/nmc", "lattice_lengths_A": [3.564, 3.564, 5.152], "face": "(100)", "cells_in_the_ending": 1, "outer_planes_before_relaxing": "HfO₂, HfO₂ at 1.8 Å", "on_the_relaxed_bare_face": "each element's outermost atom lies at a depth of 0.0 Å for O and 0.4 Å for Hf", "note": "The lattice lengths are the unstrained crystal's, and the bare levels the strained film's.", "hse06_gap_eV": 6.3, "r2scan_rvv10_gap_without_spin_orbit_coupling_eV": 5.16, "spin_orbit_coupling_included": true, "bare_ionisation_energy_eV": 7.41, "bare_electron_affinity_eV": 1.11}, "fit": "4 cells of HfO₂(100) on 1 of Ag₄SiO₄(111), with [021] along [01-1], in 73.4 Å² and 258 atoms; the film is strained by +1.5% and −1.6% in the plane and +0.6% along its normal", "values": {"valence_offset_eV": -1.86, "conduction_offset_eV": 2.65, "work_of_separation_J_per_m2": 1.52, "shortest_distance_across_A": 2.05, "interface_dipole_eV": -0.9, "alignment": "straddling (type I), with the lower conduction edge in Ag₄SiO₄ and the higher valence edge in Ag₄SiO₄"}, "standard_errors": {}, "definitions": {"valence_offset_eV": "The film's valence edge less the substrate's.", "conduction_offset_eV": "The film's conduction edge less the substrate's.", "work_of_separation_J_per_m2": "The energy to part the interface into two relaxed slabs, with the film still strained.", "shortest_distance_across_A": "The shortest distance between an atom of the substrate and one of the film.", "interface_dipole_eV": "How far joining raises the film's levels against the substrate's, from where a common vacuum level puts them."}, "search": ["the learned potential PET-MAD, with D3's dispersion, relaxed 32 placings, and has a work of separation of 1.51 J/m² for this one", "Ag₄SiO₄ ends, before relaxing and in one cell of its face, in O, AgO at 0.6 Å, AgSiO at 1.0 Å, AgO at 1.4 Å", "HfO₂ ends, before relaxing and in one cell of its face, in HfO₂, HfO₂ at 1.8 Å"], "other_endings": [], "bonding": "shortest distance across 2.05 Å (Hf–O, the film's atom first); contacts within 1.17 times their covalent radii and 0.7 Å of both atoms' shortest: Hf–O 4.1 per nm² at 2.05–2.06 Å, O–Ag 8.2 per nm² at 2.12–2.45 Å, Hf–Ag 1.4 per nm² at 3.70 Å", "structure": {"cell_A": [[8.75, 0.0, 0.0], [-2.499, 8.386, 0.0], [0.0, 0.0, 57.6]], "symbols": "O Ag O O Ag Si O Ag Ag Ag Ag O Si Ag O O Ag O O Ag O O Ag Si O Ag Ag Ag Ag O Si Ag O O Ag O O Ag O O Ag Si O Ag Ag Ag Ag O Si Ag O O Ag O O Ag O O Ag Si O Ag Ag Ag Ag O Si Ag O O Ag O O Ag O O Ag Si O Ag Ag Ag Ag O Si Ag O O Ag O O Ag O O Ag Si O Ag Ag Ag Ag O Si Ag O O Ag O O Ag O O Ag Si O Ag Ag Ag Ag O Si Ag O O Ag O Hf O O Hf O O Hf O O Hf O O Hf O O Hf O O Hf O O Hf O O Hf O O Hf O O Hf O O Hf O O Hf O O Hf O O Hf O O Hf O O Hf O O Hf O O Hf O O Hf O O Hf O O Hf O O Hf O O Hf O O Hf O O Hf O O Hf O O Hf O O Hf O O Hf O O Hf O O Hf O O Hf O O Hf O O Hf O O Hf O O Hf O O Hf O O Hf O O Hf O O Hf O O Hf O O Hf O O Hf O O", "substrate_atoms": 126, "positions_from_the_learned_potential_A": [[5.31, 0.78, 6.98], [3.44, 0.18, 7.43], [7.31, 2.5, 7.59], [4.78, 3.38, 7.59], [0.13, 1.17, 7.82], [5.73, 2.07, 7.86], [-0.98, 8.0, 7.96], [2.67, 2.81, 8.08], [5.3, 5.15, 8.62], [-0.76, 4.13, 8.71], [2.08, 6.8, 9.3], [5.64, 1.65, 9.48], [-1.17, 7.32, 9.45], [4.44, 8.33, 9.75], [-0.21, 5.98, 9.54], [6.02, 6.89, 9.66], [3.79, 0.92, 10.29], [2.54, 3.1, 10.28], [1.82, 0.02, 10.58], [0.64, 2.37, 10.79], [4.68, 4.58, 11.03], [2.21, 5.55, 11.17], [6.28, 3.21, 11.26], [3.11, 4.21, 11.32], [7.61, 1.56, 11.56], [-0.22, 5.24, 11.63], [2.69, 7.34, 12.18], [5.46, 6.19, 12.16], [-0.36, 8.21, 12.69], [3.04, 3.58, 12.84], [7.5, 0.93, 13.06], [4.32, 1.89, 13.15], [5.91, 7.97, 13.2], [5.94, 0.55, 13.4], [1.3, 2.72, 13.68], [0.06, 4.94, 13.76], [8.06, 2.05, 14.11], [6.82, 4.27, 14.2], [2.18, 6.44, 14.48], [-0.29, 7.41, 14.67], [3.8, 5.1, 14.72], [0.62, 6.06, 14.81], [5.08, 3.41, 15.04], [5.98, 7.17, 15.18], [2.66, 0.85, 15.65], [2.97, 8.0, 15.71], [-0.36, 1.69, 16.17], [0.54, 5.44, 16.32], [5.0, 2.8, 16.55], [1.82, 3.75, 16.63], [5.91, 1.44, 16.68], [3.44, 2.42, 16.88], [-1.2, 4.59, 17.16], [6.31, 6.8, 17.24], [5.56, 3.92, 17.6], [4.32, 6.13, 17.68], [-0.32, 8.3, 17.96], [8.46, 0.89, 18.16], [1.3, 6.97, 18.21], [-1.88, 7.92, 18.29], [2.58, 5.27, 18.52], [5.98, 0.65, 18.67], [0.16, 2.72, 19.13], [2.97, 1.48, 19.2], [5.89, 3.55, 19.66], [-1.96, 7.31, 19.81], [2.5, 4.66, 20.04], [-0.68, 5.62, 20.12], [3.41, 3.31, 20.17], [0.94, 4.28, 20.37], [5.05, 6.45, 20.65], [6.31, 0.28, 20.73], [3.07, 5.78, 21.09], [1.82, 8.0, 21.17], [-0.32, 1.78, 21.45], [5.96, 2.75, 21.65], [1.3, 0.44, 21.7], [6.87, 1.4, 21.78], [0.08, 7.14, 22.01], [3.49, 2.51, 22.15], [6.41, 4.58, 22.62], [0.47, 3.34, 22.68], [3.39, 5.41, 23.15], [6.8, 0.78, 23.29], [-0.0, 6.52, 23.52], [5.57, 7.48, 23.61], [0.91, 5.17, 23.66], [-1.56, 6.14, 23.85], [2.55, 8.31, 24.13], [3.81, 2.14, 24.21], [0.57, 7.64, 24.57], [1.82, 1.47, 24.65], [5.93, 3.64, 24.93], [3.46, 4.61, 25.13], [7.56, 2.31, 25.18], [4.38, 3.26, 25.27], [0.08, 0.61, 25.49], [0.99, 4.37, 25.64], [3.87, 6.33, 26.27], [6.7, 5.23, 26.11], [0.86, 7.19, 26.67], [4.27, 2.65, 26.75], [6.21, 8.33, 26.98], [5.61, 0.93, 26.83], [-1.59, 7.02, 27.08], [4.67, 7.95, 27.31], [2.5, 1.6, 27.47], [1.35, 3.94, 27.8], [0.48, 1.01, 28.12], [-0.69, 3.26, 28.01], [3.22, 5.57, 28.76], [0.67, 6.37, 28.64], [4.96, 4.35, 28.29], [1.66, 5.11, 28.92], [6.24, 2.62, 28.94], [-1.56, 6.15, 29.18], [0.61, 7.92, 30.39], [4.51, 6.18, 30.38], [0.15, 0.4, 30.12], [1.31, 4.55, 30.42], [5.34, 1.49, 29.76], [2.09, 2.31, 30.09], [6.45, 0.6, 30.58], [4.37, 0.59, 28.85], [6.82, 3.92, 30.64], [4.32, 2.45, 30.65], [7.01, 0.74, 50.25], [6.29, 2.71, 50.62], [4.82, 0.74, 50.54], [7.13, 3.84, 49.01], [7.84, 1.85, 48.76], [3.75, 8.1, 48.69], [6.67, 0.29, 46.74], [5.85, 2.12, 46.76], [4.29, 0.03, 46.92], [6.8, 3.39, 45.06], [7.58, 1.5, 45.06], [3.52, 7.8, 45.06], [6.63, 0.23, 43.27], [5.85, 2.12, 43.27], [4.29, 0.01, 43.27], [6.8, 3.39, 41.48], [7.58, 1.5, 41.48], [3.52, 7.8, 41.48], [6.63, 0.23, 39.69], [5.85, 2.12, 39.68], [4.29, 0.01, 39.68], [6.8, 3.39, 37.89], [7.58, 1.5, 37.89], [3.52, 7.8, 37.89], [6.66, 0.26, 36.16], [5.85, 2.11, 36.15], [4.29, 0.01, 36.07], [7.01, 3.64, 34.1], [7.76, 1.65, 34.23], [3.69, 7.9, 34.3], [6.79, 0.55, 32.62], [6.18, 2.53, 32.53], [4.63, 0.49, 32.58], [-1.43, 7.03, 50.25], [0.36, 0.61, 50.62], [5.14, 7.03, 50.54], [1.2, 1.74, 49.01], [-0.6, 8.14, 48.76], [6.56, 6.01, 48.69], [-1.77, 6.57, 46.74], [8.66, 0.02, 46.76], [4.6, 6.32, 46.92], [0.86, 1.29, 45.06], [-0.86, 7.79, 45.06], [6.33, 5.7, 45.06], [-1.81, 6.52, 43.27], [8.67, 0.02, 43.27], [4.6, 6.3, 43.27], [0.86, 1.29, 41.48], [-0.86, 7.79, 41.48], [6.33, 5.7, 41.48], [-1.81, 6.52, 39.69], [8.67, 0.02, 39.68], [4.6, 6.3, 39.68], [0.86, 1.29, 37.89], [-0.86, 7.79, 37.89], [6.33, 5.7, 37.89], [-1.79, 6.56, 36.19], [6.15, 8.38, 36.21], [4.6, 6.27, 36.08], [1.07, 1.6, 34.04], [-0.77, 7.99, 34.2], [6.47, 5.86, 34.31], [-1.58, 6.83, 32.69], [0.21, 0.39, 32.28], [5.0, 6.73, 32.42], [4.2, 2.84, 50.25], [3.48, 4.81, 50.62], [2.01, 2.84, 50.54], [4.32, 5.94, 49.01], [5.03, 3.95, 48.76], [3.43, 1.81, 48.69], [3.85, 2.38, 46.74], [3.04, 4.22, 46.76], [1.48, 2.12, 46.92], [3.98, 5.49, 45.06], [4.76, 3.6, 45.06], [3.21, 1.51, 45.06], [3.82, 2.33, 43.27], [3.04, 4.22, 43.27], [1.47, 2.11, 43.27], [3.98, 5.49, 41.48], [4.76, 3.6, 41.48], [3.21, 1.51, 41.48], [3.82, 2.33, 39.69], [3.04, 4.22, 39.68], [1.47, 2.11, 39.68], [3.98, 5.49, 37.89], [4.76, 3.6, 37.89], [3.21, 1.51, 37.89], [3.85, 2.38, 36.17], [3.01, 4.21, 36.14], [1.4, 2.13, 36.05], [4.16, 5.73, 34.07], [4.92, 3.79, 34.3], [3.27, 1.69, 34.33], [4.07, 2.65, 32.67], [3.36, 4.61, 32.44], [1.83, 2.59, 32.43], [1.38, 4.93, 50.25], [0.67, 6.9, 50.62], [-0.8, 4.93, 50.54], [1.51, 8.03, 49.01], [2.22, 6.05, 48.76], [0.62, 3.91, 48.69], [1.04, 4.48, 46.74], [0.22, 6.31, 46.76], [7.42, 4.22, 46.92], [1.17, 7.58, 45.06], [1.95, 5.69, 45.06], [0.39, 3.61, 45.06], [1.01, 4.42, 43.27], [0.23, 6.31, 43.27], [7.41, 4.21, 43.27], [1.17, 7.58, 41.48], [1.95, 5.69, 41.48], [0.39, 3.61, 41.48], [1.01, 4.42, 39.69], [0.23, 6.31, 39.68], [7.41, 4.21, 39.68], [1.17, 7.58, 37.89], [1.95, 5.69, 37.89], [0.39, 3.61, 37.89], [1.01, 4.44, 36.14], [0.22, 6.31, 36.12], [7.42, 4.19, 36.08], [1.35, 7.84, 34.1], [2.07, 5.9, 34.15], [0.49, 3.8, 34.21], [1.29, 4.74, 32.49], [0.47, 6.74, 32.32], [-1.06, 4.73, 32.39]], "relaxed_positions_A": [[5.31, 0.78, 6.98], [3.44, 0.18, 7.43], [7.31, 2.5, 7.59], [4.78, 3.38, 7.59], [0.13, 1.17, 7.82], [5.73, 2.07, 7.86], [-0.98, 8.0, 7.96], [2.67, 2.81, 8.08], [5.3, 5.15, 8.62], [-0.76, 4.13, 8.71], [2.08, 6.8, 9.3], [5.64, 1.65, 9.48], [-1.17, 7.32, 9.45], [4.44, 8.33, 9.75], [-0.21, 5.98, 9.54], [6.02, 6.89, 9.66], [3.79, 0.92, 10.29], [2.54, 3.1, 10.28], [1.82, 0.02, 10.58], [0.64, 2.37, 10.79], [4.68, 4.58, 11.03], [2.21, 5.55, 11.17], [6.28, 3.21, 11.26], [3.11, 4.21, 11.32], [7.61, 1.56, 11.56], [-0.22, 5.24, 11.63], [2.69, 7.34, 12.18], [5.46, 6.19, 12.16], [-0.36, 8.21, 12.69], [3.04, 3.58, 12.84], [7.5, 0.93, 13.06], [4.32, 1.89, 13.15], [5.91, 7.97, 13.2], [5.94, 0.55, 13.4], [1.3, 2.72, 13.68], [0.06, 4.94, 13.76], [8.06, 2.05, 14.11], [6.82, 4.27, 14.2], [2.18, 6.44, 14.48], [-0.29, 7.41, 14.67], [3.8, 5.1, 14.72], [0.62, 6.06, 14.81], [5.08, 3.41, 15.04], [5.98, 7.17, 15.18], [2.66, 0.85, 15.65], [2.97, 8.0, 15.71], [-0.36, 1.69, 16.17], [0.54, 5.44, 16.32], [5.0, 2.8, 16.55], [1.82, 3.75, 16.63], [5.91, 1.44, 16.68], [3.44, 2.42, 16.88], [-1.2, 4.59, 17.16], [6.31, 6.8, 17.24], [5.56, 3.92, 17.6], [4.32, 6.13, 17.68], [-0.32, 8.3, 17.96], [8.46, 0.89, 18.16], [1.3, 6.97, 18.21], [-1.88, 7.92, 18.29], [2.58, 5.27, 18.52], [5.98, 0.65, 18.67], [0.16, 2.72, 19.13], [2.97, 1.48, 19.2], [5.89, 3.55, 19.66], [-1.96, 7.31, 19.81], [2.5, 4.66, 20.04], [-0.68, 5.62, 20.12], [3.41, 3.31, 20.17], [0.94, 4.28, 20.37], [5.05, 6.45, 20.65], [6.31, 0.28, 20.73], [3.07, 5.78, 21.09], [1.82, 8.0, 21.17], [-0.32, 1.78, 21.45], [5.96, 2.75, 21.65], [1.3, 0.44, 21.7], [6.87, 1.4, 21.78], [0.08, 7.14, 22.01], [3.49, 2.51, 22.15], [6.41, 4.58, 22.62], [0.47, 3.34, 22.68], [3.39, 5.41, 23.15], [6.8, 0.78, 23.29], [0.0, 6.52, 23.52], [5.57, 7.48, 23.61], [0.91, 5.17, 23.66], [-1.56, 6.14, 23.85], [2.55, 8.31, 24.13], [3.81, 2.14, 24.21], [0.57, 7.64, 24.57], [1.82, 1.47, 24.65], [5.93, 3.64, 24.93], [3.46, 4.61, 25.13], [7.56, 2.31, 25.18], [4.38, 3.26, 25.27], [0.08, 0.61, 25.49], [0.99, 4.37, 25.64], [3.84, 6.35, 26.25], [6.69, 5.21, 26.12], [0.85, 7.22, 26.67], [4.27, 2.65, 26.76], [6.2, 8.32, 26.98], [5.57, 0.88, 26.82], [-1.6, 7.01, 27.06], [4.66, 7.95, 27.32], [2.51, 1.61, 27.48], [1.37, 3.94, 27.81], [0.49, 1.0, 28.12], [-0.66, 3.24, 27.95], [3.2, 5.62, 28.75], [0.63, 6.36, 28.64], [4.89, 4.3, 28.35], [1.66, 5.13, 28.92], [6.25, 2.62, 28.91], [-1.62, 6.08, 29.1], [0.58, 7.91, 30.38], [4.41, 6.19, 30.42], [0.2, 0.42, 30.13], [1.35, 4.58, 30.44], [5.37, 1.5, 29.77], [2.15, 2.32, 30.09], [6.49, 0.64, 30.6], [4.38, 0.59, 28.89], [6.92, 3.86, 30.61], [4.38, 2.49, 30.67], [7.02, 0.74, 50.26], [6.31, 2.72, 50.62], [4.84, 0.74, 50.55], [7.15, 3.84, 49.02], [7.85, 1.86, 48.77], [3.76, 8.11, 48.69], [6.68, 0.29, 46.74], [5.86, 2.12, 46.77], [4.3, 0.03, 46.92], [6.81, 3.39, 45.07], [7.59, 1.51, 45.07], [3.53, 7.8, 45.07], [6.64, 0.23, 43.27], [5.87, 2.12, 43.27], [4.3, 0.02, 43.27], [6.81, 3.39, 41.48], [7.59, 1.51, 41.48], [3.53, 7.8, 41.48], [6.64, 0.23, 39.69], [5.87, 2.12, 39.69], [4.3, 0.02, 39.69], [6.81, 3.39, 37.9], [7.59, 1.51, 37.9], [3.53, 7.8, 37.9], [6.68, 0.27, 36.17], [5.87, 2.12, 36.14], [4.31, 0.02, 36.07], [7.04, 3.66, 34.11], [7.79, 1.66, 34.24], [3.72, 7.91, 34.3], [6.81, 0.58, 32.63], [6.21, 2.55, 32.56], [4.66, 0.51, 32.59], [-1.41, 7.03, 50.26], [0.37, 0.62, 50.62], [5.15, 7.03, 50.55], [1.21, 1.75, 49.02], [-0.58, 8.15, 48.77], [6.57, 6.01, 48.69], [-1.76, 6.58, 46.74], [8.67, 0.03, 46.77], [4.62, 6.32, 46.92], [0.87, 1.3, 45.07], [-0.85, 7.79, 45.07], [6.35, 5.71, 45.07], [-1.79, 6.52, 43.27], [8.68, 0.03, 43.27], [4.61, 6.31, 43.27], [0.87, 1.3, 41.48], [-0.85, 7.79, 41.48], [6.35, 5.71, 41.48], [-1.79, 6.52, 39.69], [8.68, 0.03, 39.69], [4.61, 6.31, 39.69], [0.87, 1.3, 37.9], [-0.85, 7.79, 37.9], [6.35, 5.71, 37.9], [-1.76, 6.57, 36.21], [6.17, 8.39, 36.21], [4.62, 6.28, 36.08], [1.1, 1.63, 34.05], [-0.74, 8.01, 34.22], [6.5, 5.87, 34.32], [-1.55, 6.85, 32.71], [0.24, 0.42, 32.28], [5.04, 6.74, 32.4], [4.21, 2.84, 50.26], [3.49, 4.81, 50.62], [2.02, 2.84, 50.55], [4.33, 5.94, 49.02], [5.04, 3.95, 48.77], [3.45, 1.82, 48.69], [3.87, 2.39, 46.74], [3.05, 4.22, 46.77], [1.49, 2.13, 46.92], [4.0, 5.49, 45.07], [4.78, 3.6, 45.07], [3.22, 1.51, 45.07], [3.83, 2.33, 43.27], [3.05, 4.22, 43.27], [1.49, 2.11, 43.27], [4.0, 5.49, 41.48], [4.78, 3.6, 41.48], [3.22, 1.51, 41.48], [3.83, 2.33, 39.69], [3.05, 4.22, 39.69], [1.49, 2.11, 39.69], [4.0, 5.49, 37.9], [4.78, 3.6, 37.9], [3.22, 1.51, 37.9], [3.88, 2.39, 36.18], [3.03, 4.22, 36.14], [1.42, 2.15, 36.05], [4.18, 5.75, 34.08], [4.94, 3.81, 34.31], [3.3, 1.7, 34.33], [4.1, 2.68, 32.68], [3.4, 4.64, 32.45], [1.86, 2.61, 32.43], [1.4, 4.94, 50.26], [0.68, 6.91, 50.62], [-0.79, 4.94, 50.55], [1.52, 8.04, 49.02], [2.23, 6.05, 48.77], [0.64, 3.91, 48.69], [1.06, 4.48, 46.74], [0.24, 6.32, 46.77], [7.43, 4.22, 46.92], [1.19, 7.59, 45.07], [1.96, 5.7, 45.07], [0.41, 3.61, 45.07], [1.02, 4.43, 43.27], [0.24, 6.32, 43.27], [7.43, 4.21, 43.27], [1.19, 7.59, 41.48], [1.96, 5.7, 41.48], [0.41, 3.61, 41.48], [1.02, 4.43, 39.69], [0.24, 6.32, 39.69], [7.43, 4.21, 39.69], [1.19, 7.59, 37.9], [1.96, 5.7, 37.9], [0.41, 3.61, 37.9], [1.03, 4.45, 36.15], [0.24, 6.32, 36.13], [7.45, 4.2, 36.09], [1.38, 7.86, 34.11], [2.1, 5.92, 34.16], [0.5, 3.83, 34.2], [1.33, 4.76, 32.49], [0.5, 6.76, 32.34], [-1.06, 4.76, 32.36]], "largest_force_eV_per_A": 0.022}, "notes_on_the_results": {"warnings": ["The joined cell has rearranged, moving an atom of O in Ag₄SiO₄ by 2.6 Å, and another search could end elsewhere.", "The crystals have begun to react or mix, and the values include that. These atoms have lost at least half of their shortest bonds to their own crystal, and are bonded to the other: 2 Ag of Ag₄SiO₄ (from O to O).", "The calculated cell of Ag₄SiO₄ differs in shape from its measured one by over 5%, so the fit and the strains may not be the real crystal's."]}, "run_times": ["structure search with the learned potential PET-MAD and D3 (258 atoms): 719 s on 16 vCPUs (AMD EPYC).", "r²SCAN+rVV10 potentials and edges of a bulk crystal in our DFT code, 2 runs (6 to 18 atoms): 4 to 8 s each on 16 vCPUs (AMD EPYC).", "HSE06 band edges of a bulk crystal in our DFT code, 2 runs (6 to 18 atoms): 7 to 10 s each on 16 vCPUs (AMD EPYC).", "r²SCAN+rVV10 relaxation of a slab in our DFT code, 3 runs (126 to 258 atoms): 127 to 1,003 s each on 16 vCPUs (AMD EPYC, Intel Xeon).", "r²SCAN+rVV10 single point of a slab in our DFT code (258 atoms): 499 s on 60 vCPUs (Intel Xeon).", "r²SCAN+rVV10 single point of a slab in our DFT code, 2 runs (126 to 132 atoms): 242 to 309 s each on 16 vCPUs (Intel Xeon)."]}